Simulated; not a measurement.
{"formula": "Hf4CN3", "space_group": "Pm-3m", "property": "plasma frequency and Fermi velocity", "method": {"name": "r²SCAN", "program": "The DFT code and BoltzTraP2 26.3.1", "known_error": "In our tests on 28 metals, its plasma frequencies missed the measured ones by 13% in the median and were mostly too high, most of all in the magnets Fe and FeSn, at 1.7 and 2.6 times the measured."}, "notes": ["BoltzTraP2 interpolated the bands from 91 irreducible k-points. The sums over the Fermi surface are at 300 K, without spin–orbit coupling. The plasma frequency is Drude's, unscreened. All electrons are taken to have one mean free path λ, which isn't calculated. Correlations that make electrons heavier are left out."], "structure": {"cell": {"a": 4.554}, "sites": [["Hf", "1a", 0, 0, 0], ["Hf", "3c", 0, 0.5, 0.5], ["C", "1b", 0.5, 0.5, 0.5], ["N", "3d", 0.5, 0, 0]], "relaxed_in": "r²SCAN", "starting_structure": "a calculated one from the Alexandria database"}, "values": {"plasma_frequency_eV": 7.61, "rms_fermi_velocity_1e5_m_per_s": 10.1, "resistivity_times_mean_free_path_1e-16_ohm_m2": 8.8}, "ground_state": {"method": "r²SCAN", "program": "dft", "energy_above_hull_meV_per_atom": 13, "magnetic_order": "none"}, "run_times": {"this_property": ["r²SCAN single point with band energies, 2 runs (8 atoms, 500 k-points): 5 s (bands at 40 k-points) and 15 s (bands at 91 k-points) on 4 vCPUs.", "r²SCAN single point with band energies (8 atoms, 500 k-points, bands at 320 k-points): 8 s on 16 vCPUs (AMD EPYC).", "BoltzTraP2, band interpolation and Boltzmann transport, 2 runs (8 atoms, 6 bands): 12 s (40 irreducible k-points) and 12 s (91 irreducible k-points) on 4 vCPUs (Intel Xeon).", "Together these used 5.1 vCPU-minutes."]}}